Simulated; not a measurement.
{"formula": "Ca3V2O8", "space_group": "R-3m", "property": "Seebeck coefficient against doping and temperature", "of": {"carriers": "electrons"}, "method": {"name": "Boltzmann equation at a constant relaxation time, on r²SCAN's bands with spin–orbit coupling", "program": "The DFT code and BoltzTraP2 26.3.1", "known_error": "In our only tests with gaps over 1 eV in r²SCAN, on three oxides and TiCoSb, whose gaps reach 2.2 eV, it fell short of all 14 measured coefficients, typically by a third."}, "notes": ["BoltzTraP2 interpolated the bands from 113 k-points that symmetry leaves distinct, and misses further points near the edges by about 1 meV.", "Each mass is that of one parabolic band with as many electrons and the same conductivity or Seebeck coefficient.", "The values without an axis are for grains of all orientations side by side.", "While one sign of carrier conducts, the coefficient depends on how the relaxation time changes with energy, and not on its length. The second set of values has scattering in proportion to the density of states, which in doped crystals missed measurements by more, nearly always falling short, and sometimes had the wrong sign.", "Doping only moves the Fermi level in the static crystal's bands, which is crude at 10²¹ per cm³. Phonon drag and polarons are left out, and whether the crystal can be so doped or so heated isn't calculated.", "The remaining notes are on the crystal's structure and ground state.", "In our tests on thirteen oxides of pentavalent V, the gap in r²SCAN was from 13% narrower than the measured one to 30% wider, and more often wider."], "caution": "Some of these results are doubtful; see the notes after them.", "structure": {"cell": {"a": 5.523, "c": 18.821}, "sites": [["Ca", "3a", 0, 0, 0], ["Ca", "6c", 0, 0, 0.1962], ["V", "6c", 0, 0, 0.4038], ["O", "6c", 0, 0, 0.3145], ["O", "18h", 0.1642, 0.8358, 0.1005]], "relaxed_in": "r²SCAN", "starting_structure": "a calculated one from the Materials Project"}, "values": {"net_doping_per_cm3": [1e+18, 1e+19, 1e+20, 1e+21], "seebeck_coefficient_microvolt_per_K": {"300 K": [-695, -497, -301, -122], "600 K": [-771, -572, -374, -180], "900 K": [-815, -616, -418, -222]}, "seebeck_coefficient_with_scattering_by_density_of_states_microvolt_per_K": {"300 K": [-637, -439, -244, -71], "600 K": [-718, -520, -322, -129], "900 K": [-766, -568, -370, -173]}, "seebeck_coefficient_by_axis_microvolt_per_K": {"a": {"300 K": [-694, -496, -300, -119], "600 K": [-769, -570, -373, -179], "900 K": [-817, -618, -420, -225]}, "c": {"300 K": [-698, -500, -304, -127], "600 K": [-774, -576, -378, -184], "900 K": [-811, -612, -414, -216]}}, "conductivity_over_relaxation_time_1e18_per_ohm_m_s": {"300 K": [0.011, 0.11, 1.0, 9.2], "600 K": [0.0072, 0.072, 0.71, 6.3], "900 K": [0.0048, 0.048, 0.47, 4.3]}, "conductivity_over_relaxation_time_by_axis_1e18_per_ohm_m_s": {"a": {"300 K": [0.011, 0.11, 1.1, 9.3], "600 K": [0.0072, 0.071, 0.71, 6.2], "900 K": [0.0048, 0.048, 0.47, 4.3]}, "c": {"300 K": [0.01, 0.1, 1.0, 9.1], "600 K": [0.0072, 0.072, 0.71, 6.4], "900 K": [0.0048, 0.048, 0.47, 4.3]}}, "fermi_level_above_the_conduction_band_bottom_eV": {"300 K": [-0.15, -0.09, -0.02, 0.06], "600 K": [-0.36, -0.24, -0.12, 0.01], "900 K": [-0.6, -0.42, -0.24, -0.05]}, "conductivity_mass_in_electron_masses": {"300 K": [2.7, 2.7, 2.7, 3.1], "600 K": [3.9, 3.9, 4.0, 4.5], "900 K": [5.9, 5.9, 6.0, 6.6]}, "seebeck_mass_in_electron_masses": {"300 K": [4.8, 4.8, 4.8, 4.6], "600 K": [4.3, 4.3, 4.3, 4.0], "900 K": [4.0, 4.0, 4.0, 3.9]}, "highest_power_factor_over_relaxation_time_1e10_W_per_m_K2_s": {"300 K": 15, "600 K": 20, "900 K": 21}, "doping_at_that_power_factor_per_cm3": {"300 K": 6e+20, "600 K": 9e+20, "900 K": 1e+21}, "seebeck_coefficient_at_that_power_factor_microvolt_per_K": {"300 K": -160, "600 K": -187, "900 K": -222}, "gap_of_these_bands_eV": 3.87}, "ground_state": {"method": "r²SCAN", "program": "dft", "energy_above_hull_meV_per_atom": 2, "magnetic_order": "none"}, "notes_on_the_results": {"notes": ["The bands have a gap of 3.87 eV, against a gap of 3.87 eV without spin–orbit coupling.", "Within 0.3 eV of their bottom, the conduction bands have minima at the zone-boundary point k = (0.5, 0, 0.5) (3 valleys), at the zone-boundary point k = (0, 0, 1.5) (one valley, 0.19 eV higher) and at Γ (one valley, shared by 2 bands, 0.28 eV higher). Here k is in the reciprocal axes of the conventional cell. Valleys with a barrier of under 15 meV between them count as one.", "The highest power factor is sought among the dopings of 10¹⁷ to 10²¹ per cm³ that give the coefficient the carriers' own sign, and leave the Fermi level within 0.5 eV of the gap. At 900 K it is still rising at one of those limits."]}, "run_times": {"this_property": ["r²SCAN+SOC single point with band energies, 2 runs (13 atoms, 4×4×4 k-mesh): 14 s (bands at 32 k-points) and 24 s (bands at 121 k-points) on 16 vCPUs (AMD EPYC).", "BoltzTraP2, band interpolation and Boltzmann transport (13 atoms, 12 bands, 113 irreducible k-points): 7 s on 4 vCPUs (AMD EPYC).", "BoltzTraP2, band interpolation and search for valleys (13 atoms, 12 bands, 113 irreducible k-points): 2 s on 4 vCPUs (AMD EPYC).", "Together these used 11 vCPU-minutes."]}}